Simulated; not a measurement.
{"what": "the O 1s, C 1s and Si 2p XPS lines at a defect", "defect": "interstitial O", "place": "0.5 Å into the 4H-SiC from interface 2, the C face, (000-1), of 4H-SiC under nitrided SiO₂", "stack": "nitrided SiO₂ on the polar faces of 4H-SiC", "model": "The clean cell has 283 atoms and is 11.1 × 11.1 Å in the plane. It repeats 15 Å of 4H-SiC and 12 Å of amorphous SiO₂, with no vacuum. In the plane the 4H-SiC has r²SCAN's lattice constant (a = 3.078 Å). The film is one small, fully bonded network of about 2.3 g/cm³, which stands in for the glass. It has five N atoms near interface 1, but its band edges and permittivity are taken as the pure oxide's. Interface 1 has six Si–O and five Si–N bonds to the film, with one C adatom on three Si. Interface 2 has three C–Si and three C–O bonds to the film, with eight threefold N atoms in place of C. The cell is one of 48 networks that were annealed by switching bonds under a model of springs, with three H atoms on chosen sorts of site. The learned potential PET-MAD relaxed the lowest, and r²SCAN chose among eight for a low energy, a clean gap, a small field in the channel and a usual density. The cell was aged until 47 anneals and pushes with PET-MAD proposed nothing that r²SCAN put 0.01 eV lower. r²SCAN then relaxed its atoms and its period. A real interface has many local structures, and this is only one.", "method": "XPS binding energies by ΔSCF in VASP 6.6.1, with plane waves to 420 eV and PAW potentials, in the screened hybrid HSE06, the meta-GGA r²SCAN and the GGA PBEsol, each self-consistent. A binding energy is the total energy with one core electron taken from one atom, less the ground state's, with the atoms held. The valence electrons relax about the hole. The hole is spherical and has no spin, and the other core electrons are frozen, so there are no multiplets, spin–orbit splittings, satellites or widths. The structures were relaxed beforehand in our DFT code's HSE06. The runs have the one k-point (¼, ¼, ¼). The electron leaves the cell, and the hole's periodic images are removed by this study's own solution of Komsa and Pasquarello's model, with the layers' calculated optical permittivities. That leaves a lone hole at its nearest interface, with the thick layer on each side going on for ever, and with any layer of under 8.5 Å between them as it is. No layer has free carriers. The defect has the lowest form that a search found near its site, from starts that were built by rule or proposed by learned potentials. It's named as it was built, and its bonds show what it became. Only a few of the added and near atoms have a hole. Most near ones were picked for a bond to an added atom or for the largest change of their potential in our DFT code, so they aren't typical. Each charge has the spin that a search for lower electronic states found in our DFT code, and keeps it with the hole. Of the charges that stayed at the defect, those given are up to three that HSE06 has lowest as the Fermi level crosses the gap of 4H-SiC, with the one at its top, and the neutral one of a bare O vacancy. None under −4 was tried, and those over +4 only for some impurities and added protons. The defect's own images are removed by that model too, with static permittivities, and its cell is lined up with the clean stack at the far atoms. The PAW files are C, H, N, O and Si_GW. VASP's warning from BRMIX comes once, as a charged cell's run starts from neutral atoms' densities, and is harmless there. Where mixing didn't settle, a run went on by direct minimisation, and any error from FEXCP is that first try's.", "known_errors": "Against measurements, this study's HSE06 values (r²SCAN's at metals) were off on average by 0.32 eV (28.4%) in 55 shifts of atoms at interfaces or defects (with the right sign in 50 of the 51 of 0.3 eV or more), 0.33 eV (12.1%) in 16 shifts between layers (with the right sign in 16 of the 16 of 0.3 eV or more) and 0.42 eV (42% of a typical shift of 1 eV) in 38 lines counted from another element's or from a metal's Fermi level. Our marks are 25% with nine right signs in ten for each of the first two groups, and 0.5 eV for the third. By those, the first misses. Without GeO₂'s values, whose miss led us to change Ge's PAW file, the first group was 0.29 eV (26.6%) off, and the first misses. 49 more measured values have no calculated one. A measured peak's assignment to a bonding is itself often inferred, and some were measured on another shell, as Ga's and Ge's 3d. Of the shifts in the first two groups, O's 12 were 0.50 eV (32.1%) off; Si's 36 were 0.20 eV (10.8%) off. As a test of the frozen core, HSE06's shifts between gas molecules were set against all-electron ΔSCF in PySCF: O 1s was, on average over 15 shifts, 0.02 eV (1%) off; C 1s was, on average over 6 shifts, 0.09 eV (2%) off, mostly too large; Si 2p was, on average over 5 shifts, 0.26 eV (12%) too large. In r²SCAN, a cell of twice the area moved six shifts in three clean stacks by up to 0.04 eV (4% of a shift of 1 eV), and a 4 × 4 mesh of k-points by up to 0.01. A shift between two layers includes this model's interface dipole. Its error can only be judged from the band offsets, which have the functional's own error too. Over this study's defects the size checks average 0.02, 0.03 and 0.07 eV at charges 0, ±1 and ±2 (about 9, 3 and 6% of the initial-state changes), though far-reaching forms have none. At ±3 and ±4, where few have one, the correction for the defect's images averages 0.4 eV (25%). No higher charge has one, so those are the least sure. ", "notes": ["An unpaired electron splits the lines of the atoms that it lies on, and the values are of the mean.", "No value is given where the hole pulls an empty level under the filled ones, and draws electrons into it, which sudden photoemission need not do. That is so in PBEsol for O284 in charge +1, and in r²SCAN and PBEsol for C10 in charge +1.", "No value is given where it wasn't run, as r²SCAN's hole had drawn electrons into an empty level. That is so in HSE06 for C10 in charge +1.", "No value is given where the far atoms' levels don't move as a lone hole would move them, so that its images can't be removed. That is so in PBEsol for Si192 in charge +1."], "conventions": "A shift is positive where the binding energy is higher, and counts from a layer's mean line in the clean stack: O 1s from that of the amorphous SiO₂ and C 1s and Si 2p from that of the 4H-SiC. A mean line is that of the layer's regular inner atoms, with their mean initial state and the mean screening of up to three of them. A shift's initial-state part is that of the core's Kohn–Sham level in the ground state, and its final-state part is the rest, which comes from how the hole is screened. Each binding energy is calculated as a difference from the same line in a gas, and put on an absolute scale by the measured O 1s at 539.9 eV in H₂O (as given in Huang, J. Chem. Theory Comput., 20, 7990, 2024), C 1s at 290.91 eV in CH₄ (as given in Huang, J. Chem. Theory Comput., 20, 7990, 2024) and Si 2p at 107.3 eV in SiH₄ (as given in Ozaki, arXiv:1607.05544, 2016). A shift uses no measured value. The valence edge of 4H-SiC is its bulk's, at the layer's middle in the clean stack, in each functional's own bands, and a crystal's includes spin–orbit coupling. Its distance from this cell's last filled level is our DFT code's, with r²SCAN's for PBEsol. A measurement from the Fermi level is higher by that level's height over the edge. An IAO charge is an atom's charge in our DFT code's intrinsic atomic orbitals, in HSE06, without the hole. Atoms keep their numbers in the clean stack. A depth counts from the plane that divides two layers, which an interface's own atoms can lie on either side of. Interface 1 is the Si face, (0001), of 4H-SiC under nitrided SiO₂. Interface 2 is the C face, (000-1), of 4H-SiC under nitrided SiO₂. Added atoms follow the last. A change is an atom's binding energy with the defect, less its own in the clean stack. Places in Å count from the defect's centre, with z across the layers. In the model of the images the defect is three Gaussian charges of either sign, at that centre and 4 Å above and below it, which add up to its own and are fitted to the far atoms' levels. A size check is what a cell of twice the area, relaxed again, would add to a line's initial-state part, going by the potential at that atom in our DFT code's HSE06. The values don't include it.", "mean_lines_of_the_clean_stack": [{"line": "Si 2p", "layer": "4H-SiC", "inner_atoms": 60, "of_which_a_hole_counts_in_the_mean": 1, "shift_eV": "the zero", "Si 2p binding energy from the valence edge of 4H-SiC, eV": {"HSE06": 99.23, "r²SCAN": 99.57, "PBEsol": 99.78}, "standard_deviation_of_their_initial_state_shifts_in_PBEsol_eV": 0.13, "slope_of_the_layer's_initial_state_shifts_along_z_in_PBEsol_eV_per_nm": -0.12, "part of the line that is screening by the other layers, in the continuum model, eV": 0.04}, {"line": "C 1s", "layer": "4H-SiC", "inner_atoms": 60, "of_which_a_hole_counts_in_the_mean": 1, "shift_eV": "the zero", "C 1s binding energy from the valence edge of 4H-SiC, eV": {"HSE06": 281.51, "r²SCAN": 281.8, "PBEsol": 282.26}, "standard_deviation_of_their_initial_state_shifts_in_PBEsol_eV": 0.09, "slope_of_the_layer's_initial_state_shifts_along_z_in_PBEsol_eV_per_nm": -0.12, "part of the line that is screening by the other layers, in the continuum model, eV": 0.04}, {"line": "Si 2p", "layer": "amorphous SiO₂", "inner_atoms": 17, "of_which_a_hole_counts_in_the_mean": 3, "shift_eV": {"HSE06": 2.66, "r²SCAN": 2.72, "PBEsol": 2.51}, "Si 2p binding energy from the valence edge of 4H-SiC, eV": {"HSE06": 101.89, "r²SCAN": 102.29, "PBEsol": 102.29}, "standard_deviation_of_their_initial_state_shifts_in_PBEsol_eV": 0.18, "slope_of_the_layer's_initial_state_shifts_along_z_in_PBEsol_eV_per_nm": -0.11, "part of the line that is screening by the other layers, in the continuum model, eV": -0.16}, {"line": "O 1s", "layer": "amorphous SiO₂", "inner_atoms": 40, "of_which_a_hole_counts_in_the_mean": 3, "shift_eV": "the zero", "O 1s binding energy from the valence edge of 4H-SiC, eV": {"HSE06": 530.86, "r²SCAN": 531.33, "PBEsol": 531.56}, "standard_deviation_of_their_initial_state_shifts_in_PBEsol_eV": 0.13, "slope_of_the_layer's_initial_state_shifts_along_z_in_PBEsol_eV_per_nm": -0.11, "part of the line that is screening by the other layers, in the continuum model, eV": -0.16}], "the_same_atoms_in_the_clean_stack": [{"atom": "C10", "place": "0.8 Å into the 4H-SiC from interface 2", "bonds_angstrom": {"O233": 1.423, "Si28": 1.915, "Si23": 1.936, "Si26": 1.948}, "iao_charge": -0.55, "C 1s shift, eV": {"HSE06": 2.31, "r²SCAN": 2.29, "PBEsol": 2.21}, "parts_of_PBEsol's_shift_eV": {"initial_state": 1.97, "final_state": 0.24}}, {"atom": "Si192", "place": "2.0 Å into the amorphous SiO₂ from interface 2", "bonds_angstrom": {"O230": 1.607, "O233": 1.608, "O283": 1.612, "O242": 1.622}, "iao_charge": 1.82, "Si 2p shift, eV": {"HSE06": 2.24, "r²SCAN": 2.29, "PBEsol": 2.11}, "parts_of_PBEsol's_shift_eV": {"initial_state": 0.81, "final_state": 1.3}}], "with_the_defect": [{"charge": "+1", "net_spin_moment_mu_B": 1, "hirshfeld_spins_in_dft's_HSE06": {"C10": 0.52, "O233": 0.15}, "place": "0.8 Å into the 4H-SiC from interface 2", "new_bonds_angstrom": {"C10–O284": 1.41, "Si26–O284": 1.79, "Si28–O284": 1.79}, "broken_bonds_angstrom": {"C10–Si26": 2.63, "C10–Si28": 2.62}, "atoms_with_a_hole": [{"atom": "O284", "which": "added", "place": "0.8 Å into the 4H-SiC from interface 2", "bonds_angstrom": {"C10": 1.407, "Si28": 1.792, "Si26": 1.793}, "bond_angles_degrees": [110, 110, 132], "iao_charge": -0.56, "O 1s shift, eV": {"HSE06": 2.46, "r²SCAN": 2.37}, "size_check_eV": 0.0}, {"atom": "C10", "which": "bonded to the added O", "place": "0.3 Å into the 4H-SiC from interface 2", "bonds_angstrom": {"O233": 1.304, "O284": 1.407, "Si23": 1.818}, "bond_angles_degrees": [112, 121, 124], "iao_charge": 0.02, "size_check_eV": 0.02}, {"atom": "Si192", "which": "3.4 Å from the defect's centre", "place": "2.3 Å into the amorphous SiO₂ from interface 2", "bonds_angstrom": {"O230": 1.592, "O283": 1.594, "O242": 1.619, "O233": 1.654}, "iao_charge": 1.84, "Si 2p shift, eV": {"HSE06": 3.15, "r²SCAN": 3.19}, "change_eV": {"HSE06": 0.91, "r²SCAN": 0.89}, "size_check_eV": 0.01}], "near_atoms_angstrom": {"O284": [0.0, 0.0, 0.0], "C10": [-0.3, -1.27], "Si28": [1.68, 0.01, 0.63], "Si26": [-1.5, 0.81, 0.55], "O233": [0.16, -1.42, -1.74], "N15": [1.95, 1.65, 0.08], "N12": [-1.08, 2.43, 0.07], "Si23": [-0.71, -2.66, 0.57], "C43": [1.48, -0.14, 2.44], "C41": [-1.5, 0.58, 2.39], "Si29": [0.64, 2.85, 0.45], "N14": [2.69, -1.35, 0.17], "C8": [-3.13, 0.06, -0.13], "Si57": [0.21, 1.11, 3.05], "O242": [-1.37, 0.37, -2.95], "Si192": [-0.72, -1.1, -3.1], "C38": [-0.64, -2.38, 2.41]}, "PBEsol's initial-state changes of the near atoms' lines, with no hole, eV": {"C10 1s": 2.02, "Si28 2p": 1.36, "Si26 2p": 1.26, "O233 1s": 1.42, "N15 1s": 0.49, "N12 1s": 0.52, "Si23 2p": 0.29, "C43 1s": 0.64, "C41 1s": 0.5, "Si29 2p": 0.54, "N14 1s": 0.84, "C8 1s": 0.89, "Si57 2p": 0.48, "Si192 2p": 0.86, "C38 1s": 0.69}}, {"charge": "0", "net_spin_moment_mu_B": 0, "place": "0.5 Å into the 4H-SiC from interface 2", "new_bonds_angstrom": {"C10–O284": 1.37, "Si23–O284": 1.58}, "broken_bonds_angstrom": {"C10–Si23": 2.79}, "atoms_with_a_hole": [{"atom": "O284", "which": "added", "place": "0.5 Å into the 4H-SiC from interface 2", "bonds_angstrom": {"C10": 1.367, "Si23": 1.579}, "bond_angles_degrees": [143], "iao_charge": -0.65, "O 1s shift, eV": {"HSE06": -0.31, "r²SCAN": -0.32, "PBEsol": -0.22}, "parts_of_PBEsol's_shift_eV": {"initial_state": 0.61, "final_state": -0.83}, "size_check_eV": 0.03}, {"atom": "C10", "which": "bonded to the added O", "place": "0.5 Å into the 4H-SiC from interface 2", "bonds_angstrom": {"O284": 1.367, "O233": 1.392, "Si28": 1.9, "Si26": 1.918}, "iao_charge": -0.09, "C 1s shift, eV": {"HSE06": 3.82, "r²SCAN": 3.84, "PBEsol": 3.67}, "parts_of_PBEsol's_shift_eV": {"initial_state": 3.01, "final_state": 0.66}, "change_eV": {"HSE06": 1.52, "r²SCAN": 1.55, "PBEsol": 1.46}, "parts_of_PBEsol's_change_eV": {"initial_state": 1.04, "final_state": 0.42}, "size_check_eV": 0.04}, {"atom": "Si192", "which": "2.8 Å from the defect's centre", "place": "2.1 Å into the amorphous SiO₂ from interface 2", "bonds_angstrom": {"O230": 1.609, "O242": 1.616, "O283": 1.629, "O233": 1.65}, "iao_charge": 1.81, "Si 2p shift, eV": {"HSE06": 2.29, "r²SCAN": 2.34, "PBEsol": 2.16}, "parts_of_PBEsol's_shift_eV": {"initial_state": 0.85, "final_state": 1.31}, "change_eV": {"HSE06": 0.05, "r²SCAN": 0.04, "PBEsol": 0.05}, "parts_of_PBEsol's_change_eV": {"initial_state": 0.04, "final_state": 0.01}, "size_check_eV": 0.02}], "near_atoms_angstrom": {"O284": [0.0, 0.0, 0.0], "C10": [0.56, 1.24, -0.08], "Si23": [-0.12, -1.27, 0.92], "O233": [0.61, 1.51, -1.44], "N7": [-1.77, -1.63, 0.5], "Si26": [-0.84, 2.23], "N9": [1.24, -2.28, 0.48], "O283": [-0.99, -0.67, -2.47], "Si28": [2.24, 1.38, 0.8], "Si192": [-0.12, 0.69, -2.68], "C38": [-0.02, -0.99, 2.75], "C8": [-2.52, 1.54, 0.12], "Si20": [-2.91, -0.28, 0.86], "O275": [-2.66, 1.43, -1.31], "N14": [3.37, 0.04, 0.48], "C41": [-0.87, 2.0, 2.66], "Si25": [2.9, -1.67, 0.91]}, "PBEsol's initial-state changes of the near atoms' lines, with no hole, eV": {"C10 1s": 1.04, "Si23 2p": -0.03, "O233 1s": -0.17, "N7 1s": -0.36, "Si26 2p": -0.33, "N9 1s": -0.11, "O283 1s": -0.11, "Si28 2p": -0.13, "Si192 2p": 0.04, "C38 1s": 0.17, "C8 1s": 0.25, "Si20 2p": 0.15, "O275 1s": 0.08, "N14 1s": 0.09, "C41 1s": 0.03, "Si25 2p": 0.15}}, {"charge": "−2", "net_spin_moment_mu_B": 0, "Fermi levels at which our DFT code's HSE06 has it lowest of the charges that stayed at the defect, in eV over the valence edge of 4H-SiC where that layer comes nearest, in a gap of 3.13 eV": [2.54, 3.13], "place": "0.6 Å into the amorphous SiO₂ from interface 2", "new_bonds_angstrom": {"C10–O284": 1.43, "Si23–O233": 1.62, "Si192–O284": 1.73}, "broken_bonds_angstrom": {"C10–O233": 2.56, "Si23–C38": 2.71}, "atoms_with_a_hole": [{"atom": "O284", "which": "added", "place": "0.6 Å into the amorphous SiO₂ from interface 2", "bonds_angstrom": {"C10": 1.434, "Si192": 1.728}, "bond_angles_degrees": [123], "iao_charge": -0.66, "O 1s shift, eV": {"HSE06": -2.64, "r²SCAN": -2.64, "PBEsol": -2.47}, "parts_of_PBEsol's_shift_eV": {"initial_state": -1.34, "final_state": -1.13}, "size_check_eV": -0.04}, {"atom": "C10", "which": "bonded to the added O", "place": "0.7 Å into the 4H-SiC from interface 2", "bonds_angstrom": {"O284": 1.434, "Si26": 1.877, "Si28": 1.877, "Si23": 1.953}, "iao_charge": -0.59, "C 1s shift, eV": {"HSE06": 0.47, "r²SCAN": 0.47, "PBEsol": 0.48}, "parts_of_PBEsol's_shift_eV": {"initial_state": 0.24, "final_state": 0.24}, "change_eV": {"HSE06": -1.84, "r²SCAN": -1.82, "PBEsol": -1.73}, "parts_of_PBEsol's_change_eV": {"initial_state": -1.74, "final_state": 0.01}, "size_check_eV": -0.03}, {"atom": "Si192", "which": "bonded to the added O", "place": "1.9 Å into the amorphous SiO₂ from interface 2", "bonds_angstrom": {"O230": 1.654, "O283": 1.692, "O233": 1.698, "O284": 1.728, "O242": 1.744}, "iao_charge": 1.74, "Si 2p shift, eV": {"HSE06": 0.31, "r²SCAN": 0.39, "PBEsol": 0.26}, "parts_of_PBEsol's_shift_eV": {"initial_state": -0.83, "final_state": 1.09}, "change_eV": {"HSE06": -1.94, "r²SCAN": -1.9, "PBEsol": -1.85}, "parts_of_PBEsol's_change_eV": {"initial_state": -1.65, "final_state": -0.2}, "size_check_eV": -0.02}], "near_atoms_angstrom": {"O284": [0.0, 0.0, 0.0], "C10": [0.16, -0.48, 1.34], "Si192": [-0.5, -1.02, -1.3], "O242": [-1.19, 0.46, -1.92], "Si26": [-1.14, 0.72, 1.97], "O233": [-0.1, -2.38, -0.37], "Si23": [-0.28, -2.38, 1.24], "Si28": [1.86, -0.06, 2.01], "O230": [0.66, -1.14, -2.47], "N12": [2.45, 1.55], "O275": [-3.07, -0.01, -0.1], "C8": [-2.86, 0.16, 1.31], "N15": [2.22, 1.66, 1.54], "O271": [2.85, -0.24, -1.35], "O283": [-1.91, -1.83, -1.77], "Si219": [-2.7, 0.7, -1.54], "Si206": [1.93, -0.21, -2.67]}, "PBEsol's initial-state changes of the near atoms' lines, with no hole, eV": {"C10 1s": -1.74, "Si192 2p": -1.65, "Si26 2p": -1.1, "O233 1s": -2.99, "Si23 2p": -1.11, "Si28 2p": -0.96, "O230 1s": -1.81, "N12 1s": -0.95, "O275 1s": -1.13, "C8 1s": -0.85, "N15 1s": -0.86, "O271 1s": -0.92, "O283 1s": -2.13, "Si219 2p": -1.44, "Si206 2p": -1.17}}], "agreement_of_the_functionals_on_the_changes": {"margin": 0.1, "all methods": {"on_each_atom's_sign": {"agree": 4, "disagree": 0, "too_close_to_tell": 1}, "on_each_pair's_order": {"agree": 9, "disagree": 0, "too_close_to_tell": 1}}, "r²SCAN against HSE06": {"on_each_atom's_sign": {"agree": 4, "disagree": 0, "too_close_to_tell": 1}, "on_each_pair's_order": {"agree": 9, "disagree": 0, "too_close_to_tell": 1}, "mean_difference": 0.012, "mean_absolute_difference_as_percent_of_the_mean_size": 1.9, "mean_absolute_difference_in_changes_between_atoms_as_percent_of_their_mean_size": 1.7}, "PBEsol against HSE06": {"on_each_atom's_sign": {"agree": 3, "disagree": 0, "too_close_to_tell": 1}, "on_each_pair's_order": {"agree": 5, "disagree": 0, "too_close_to_tell": 1}, "mean_difference": 0.035, "mean_absolute_difference_as_percent_of_the_mean_size": 4.9, "mean_absolute_difference_in_changes_between_atoms_as_percent_of_their_mean_size": 4.9}}, "median minutes for one hole on 32 CPUs, with each functional starting from the last one's orbitals": {"PBEsol": 3.6, "r²SCAN": 4.3, "HSE06": 22.6}, "run_times": ["single points of the ground state in VASP, in PBEsol, then r²SCAN, then HSE06, 4 runs (283 to 284 atoms): 1,814 to 3,727 s each on 32 vCPUs (AMD EPYC).", "single points with a core hole in VASP, in PBEsol, then r²SCAN, then HSE06, 18 runs (283 to 284 atoms): 1,132 to 4,158 s each on 32 vCPUs (AMD EPYC, Intel Xeon).", "single points with a core hole in VASP, in PBEsol, then r²SCAN (284 atoms): 890 s on 32 vCPUs (Intel Xeon)."]}